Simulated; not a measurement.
{"step": "AlH(CH3)2* + IrCl(CO)3* → AlH(CH3)2Cl* + Ir(CO)3*", "face": "IrAl(110)", "about": "Part of a network of reactions for the thermal atomic layer deposition of IrAl on itself. The slab was cut from the crystal at rev-vdW-DF2's lattice (a = 3.006 Å), and is 6.5 Å thick, with its lowest 50% of atoms held and Al and Ir outermost. In rev-vdW-DF2 it had the lowest surface energy, by only 1 to 3%, of 8 endings of 5 low-index faces that aren't polar, each in its smallest cell, at chemical potentials midway between those of the film's equilibria with its two neighbouring solids. In rev-vdW-DF2's tests of this slab with Cl, CO and an adatom, a finer k-mesh than the energies' moved an energy of adsorption by up to 0.04 eV (2.2%), a wider cell (where the site was the same) by 0.02 eV (1.0%), and more held layers by 0.08 eV (4.1%), where the percentages are of those energies' mean size.", "method": "Plane-wave PAW DFT in our DFT code. rev-vdW-DF2 made the structures and vibrations, from starts that learned potentials proposed, and r²SCAN+rVV10, optB88-vdW and RPBE are single points on those structures. optB88-vdW is close kin to rev-vdW-DF2, so their agreement shows little, and RPBE has no dispersion, so it binds large fragments too weakly. A star marks what is adsorbed. Each fragment is alone in its cell on a clean face, where a film that grows is crowded and rough. Energies are electronic, with no zero-point energy unless they say so. The slab is Al56Ir56, with its lowest 56 atoms held, in a cell of 1.79 nm² by 25 Å, with a dipole correction. Its k-mesh is 2×2 shifted for structures and 2×2 shifted for energies, which are extrapolated from a Gaussian smearing of 0.2 eV. Each energy had a search for lower electronic states. rev-vdW-DF2's also tested for a magnet, and the other methods have spin only where it found one. Wavenumbers are with the slab held still, so by the reduced mass the stretch of a bond to one of its atoms is too low, by up to about half where that atom is much the lighter. Reactants and products are each at their lowest found, and apart, from runs that aren't among those timed here. For a metal complex that any cycle doses, a whole silane, H2, O2, O3 and N2O, that is only among the forms in which it lands from the gas. Atoms count as bonded within 1.22 times the sum of their covalent radii plus 0.1 Å, and hollows of different stacking aren't told apart.", "search": "The learned potential PET-MAD began 36 scans and 80 guesses with the bonds half made, and refined the lowest, which it also tried at 24 other places. Another learned potential climbed from 32 copies of the lowest tops. DFT tried 3 of the lowest paths, and a lower one may exist. Moves between sites and conformers are taken to be faster than the step. One calculator jumped between all these structures, which is the likely cause of any warning on its trajectory's energy.", "known_errors": ["Against 15 barriers of small molecules on Ru, Rh, Ir and NiAl, derived from measurements (three are those of functionals that match molecular beams, one of them RPBE), the mean absolute error was 0.41 eV (46% of the mean size) in rev-vdW-DF2, 0.50 (55%) in r²SCAN+rVV10, 0.35 (39%) in optB88-vdW and 0.16 (18%) in RPBE. On average rev-vdW-DF2 put the 7 from the gas 0.56 eV (77%) too low, the 5 splittings on the surface 0.29 eV (31%) too low and the 3 recombinations 0.28 eV (22%) too high. In rev-vdW-DF2, 29 differences between them of over 0.2 eV (0.87 on average) were 58% off, and 86% had the right sign. So rev-vdW-DF2 missed our pass mark (0.2 eV and 25%, with differences under 50% off and 85% right in sign). RPBE met it. Trends between faces are barely tested. No measured case had a halogen, a precursor or a large ligand, or was on Mo or a silicide.", "In all 26 whole reactions that were checked against tabulated enthalpies (of metal halides, carbonyls and RuO₄), all four methods put the way from the gaseous precursor to the film too far uphill, by a mean 1.6 to 1.9 eV a molecule (47% to 57% of the mean size). Their spread doesn't show this error, and how it's shared among the steps is unknown.", "A random 162 steps were searched again on PET-MAD alone, about three times as hard and from another seed. In rev-vdW-DF2 its top was over 0.1 eV lower (about 14% of a typical barrier) in 24, and that much higher in 11. Only 10 of the lower ones were converged saddles that lead to the products, and those were at most 0.5 eV lower.", "As a test of the program alone, VASP made r²SCAN+rVV10 single points on the same structures for 1099 steps of smaller fragments without spin. Its barriers differed from our DFT code's by a mean 0.004 eV (0.6% of their mean size), and by at most 0.03."], "outcome": "On the lowest proposed path DFT couldn't converge this step's saddle, so the barrier is only an estimate, which may be too high or too low. The top is no stationary point: DFT relaxed it with its reacting coordinates held where PET-MAD's path was highest, and with springs on any other bond within the adsorbate that was about to part. ", "reaction_energy_eV": {"rev-vdW-DF2": -0.82, "r²SCAN+rVV10": -0.86, "optB88-vdW": -0.8, "RPBE": -0.91, "range": "0.11 eV, 13% of their mean size (0.06 eV without RPBE)", "signs": "agree"}, "in_rev-vdW-DF2": {"apart": {"AlH(CH3)2*": "Al to 2 Al and 2 Ir; H to 1 Ir", "IrCl(CO)3*": "Ir to 1 Al and 2 Ir; C to 1 Al and 1 Ir; O to 1 Al; C to 1 Ir; Cl to 1 Al and 1 Ir", "AlH(CH3)2Cl*": "Al to 2 Al and 2 Ir; C to 1 Ir; Cl to 1 Al; H to 1 Ir", "Ir(CO)3*": "Ir to 2 Al and 2 Ir; C to 1 Ir (×2)"}, "at_the_top": {"bonds_to_the_slab_Å": {"Al1–Ir(s)": [2.47, 2.51], "Al1–Al(s)": [2.72], "C6–Ir(s)": [2.25], "H10–Ir(s)": [1.67], "Ir11–Al(s)": [2.63], "Ir11–Ir(s)": [2.8, 2.85], "C12–Ir(s)": [1.98], "Cl18–Al(s)": [2.44, 2.79], "Cl18–Ir(s)": [2.52]}, "own_bonds_Å": {"Al1–C2": 1.95, "Al1–C6": 2.28, "Al1–H10": 1.89, "Ir11–C12": 2.13, "C12–O13": 1.19, "Ir11–C14": 1.9, "C14–O15": 1.15, "Ir11–C16": 1.88, "C16–O17": 1.16, "Ir11–Cl18": 2.75}, "bader_charge_e": -0.45, "bader_charges_e": {"Al1": 2.12, "C2": -0.74, "C6": -0.39, "Ir11": 0.14, "O13": -1.12, "C14": 0.99, "O15": -1.09, "C16": 0.91, "O17": -1.11, "Cl18": -0.61}, "work_function_eV": {"clean": 5.18, "with_it": 4.98}, "d_band_centre_of_the_bonded_atoms_when_clean_eV": -1.7, "largest_move_of_a_slab_atom_Å": 0.26, "wavenumbers_cm-1": "21 32 48 58 59 69 79 82 88 94 97 115 119 158 162 179 213 216 222 249 284 353 379 387 399 399 434 447 463 488 512 532 642 656 679 745 763 898 1186 1275 1382 1394 1399 1429 1741 1824 1959 2022 2753 2911 2936 3005 3009 3027"}}, "notes": ["Whatever has over nine atoms other than H is in a wider cell than the rest. Each energy is taken against its own cell's clean slab."], "notes_on_the_results": {"doubts": ["AlH(CH3)2* is 0.72 eV higher in rev-vdW-DF2 in the lowest pose found with no bond past the usual limit.", "AlH(CH3)2Cl* is 1.25 eV higher in rev-vdW-DF2 in the lowest pose found with no bond past the usual limit."]}, "run_times": ["a search for a fragment's poses with the learned potential PET-MAD (122 atoms): 1,387 s on 16 vCPUs (Intel Xeon).", "a search for a step's saddles with the learned potential PET-MAD (130 atoms): 7,045 s on 16 vCPUs (Intel Xeon).", "rev-vdW-DF2 search for a saddle and its ends in our DFT code, with the learned potential PET-MAD choosing the steps, 2 runs (130 atoms): 1,246 to 2,786 s each on 16 vCPUs (Intel Xeon).", "rev-vdW-DF2 relaxation of a slab in our DFT code (112 atoms): 81 s on 16 vCPUs (AMD EPYC).", "rev-vdW-DF2 single point on a slab in our DFT code, with a search for lower electronic states, 3 runs (112 to 130 atoms): 57 to 543 s each on 16 vCPUs (AMD EPYC).", "r²SCAN+rVV10 single point on a slab in our DFT code, with a search for lower electronic states, 2 runs (112 to 130 atoms): 242 to 245 s each on 16 vCPUs (AMD EPYC, Intel Xeon).", "optB88-vdW single point on a slab in our DFT code, with a search for lower electronic states, 2 runs (112 to 130 atoms): 58 to 75 s each on 16 vCPUs (AMD EPYC).", "RPBE single point on a slab in our DFT code, with a search for lower electronic states, 2 runs (112 to 130 atoms): 50 to 51 s each on 16 vCPUs (AMD EPYC).", "searches for saddles and their ends with a learned potential, and not DFT (130 atoms): 17 s on one shared H100.", "rev-vdW-DF2 force constants of an adsorbate by finite differences in our DFT code, 3 runs (130 atoms): 942 to 2,572 s each on 16 vCPUs (AMD EPYC, Intel Xeon)."]}